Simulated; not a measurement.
{"subject": "Segregation of Mo in place of Si to the coincidence interface of tetragonal MoSi2(110) with Ta-terminated WC-type TaN(0001)", "series": ["Guests in place of Si at the coincidence interface of tetragonal MoSi2(110) with Ta-terminated WC-type TaN(0001), in which the guest changes", "Mo in place of Si at the interfaces of MoSi2 (C11b), in which the other material or the faces that meet changes"], "method": "Plane-wave PAW r²SCAN, at a cutoff of 510 eV, with no spin–orbit coupling, zero-point energy or entropy. The periodic cell has 135 sites and one guest for every 0.71 nm² of the interface, 9.0 Å from its images. Its size is fixed, and its second interface, whose atoms are held, is 13.6 Å away across the MoSi2. The learned potential PET-MAD proposed forms at the interface from 80 starts. r²SCAN relaxed 7 of those forms, mostly the likeliest to be lowest. The perfect crystal, in a cell of 81 sites, was searched likewise. A guest beside a vacancy wasn't tried, and a large one may lie lower there. Nor was it tried on the sites of the TaN or inside that, where it may lie lower. Relaxations ran to 0.015 eV/Å, looser than the program's default, on 6 k-points with a Gaussian smearing of 0.25 eV. Each energy is a single point on 34 k-points, at a smearing of 0.15 eV, with a search for lower electronic states, extrapolated to no smearing. In those the program solves a few k-points and interpolates to the rest, which isn't its default, and the search's trials take a coarser mesh. The other cells' meshes are about as dense. The other methods are such single points on r²SCAN's lowest structures, scaled to their own volume of MoSi2: PBEsol (480 eV, lengths × 0.9978) and RPBE (480 eV, lengths × 1.0101). Neighbours are an element's atoms up to 1.25 times as far as its nearest. A segregation energy is a form's energy less that of the guest's lowest form in the perfect crystal, so a negative one means that the interface binds it. The perfect crystal's lowest form was also relaxed in r²SCAN in a cell of 432 sites. That changes its lowest energy by -0.07 eV in r²SCAN, -0.08 eV in PBEsol and -0.06 eV in RPBE, and the segregation energies count from there. Whether the guest would dissolve or precipitate isn't tested.", "known_errors": "In our tests on 6 cases at interfaces, twice the area moved the lowest segregation energy by 0.04 eV on average (8% of the mean size, and at most 0.11 eV), and the change in the work of separation by 0.07 eV on average (8% of the mean size, and at most 0.18 eV). Harder searches on other potentials found a form over 0.05 eV lower, in the bulk or at the interface, in none of 20 random cases, and on the faces in 4 of 20. None of those tests had a compound wire or SiO2. In MoSi2 and WSi2 a defect's energy can converge slowly with the cell's size. So a weak binding's sign may differ at a lower coverage. ", "lab_check": "Too few measurements could be compared to pass or fail our segregation energies at interfaces. Against the only one, a loosely measured enthalpy at Al's interface with Al₂O₃, r²SCAN bound the guest too weakly, by 57% of the measured size.", "clean_interface": {"method": "r²SCAN", "surface_cells_of_wire_and_partner": [4, 9], "angle_between_their_shortest_lattice_vectors_deg": 0.1, "wire_strain_percent": 0, "partner_principal_strains_percent": [2.8, 2.5], "wire_thickness_A": 13.6, "partner_thickness_A": 11.0, "wire_atoms_in_a_full_layer": 12, "wire_atoms_added_at_the_interface": 0, "wires_outer_layers": [{"atoms": 12, "spacing_from_the_partners_first_layer_A": 2.36}], "pairs_across_the_interface": {"Mo-N": {"shortest_A": 3.85}, "Mo-Ta": {"shortest_A": 2.56, "within_3.89_A": {"pairs_per_nm2": 24.0, "mean_A": 3.26}}, "Si-N": {"shortest_A": 3.72}, "Si-Ta": {"shortest_A": 2.53, "within_3.37_A": {"pairs_per_nm2": 25.4, "mean_A": 2.82}}}, "work_of_separation_J_m2": 4.58, "work_of_parting_one_layer_within_the_wire_J_m2": 3.77, "found_by": "learned potentials' searches over translations and the number of the wire's formula units, with the lowest forms relaxed in r²SCAN. The orientation and termination were chosen, and the interface was kept sharp."}, "in_the_perfect_crystal": [{"form": "in place of Si", "r²SCAN": {"site_without_the_guest": {"neighbours": "9 Si at a mean 2.88 Å and 5 Mo at a mean 2.60 Å", "Voronoi_volume_A3": 13.4}, "guest_to_neighbours_A": {"Mo": [2.56, 2.67, 2.67, 2.67, 2.67], "Si": [2.65, 2.65, 2.65, 2.65, 2.67, 3.18, 3.18, 3.19, 3.19]}, "guest_Voronoi_volume_A3": 13.9, "largest_move_of_the_host_A": 0.06, "guest_Bader_charge_e": 0.44, "guest_Hirshfeld_moment_muB": 0.85}, "PBEsol": {"guest_Hirshfeld_moment_muB": 0.55}, "RPBE": {"guest_Hirshfeld_moment_muB": 0.68}}], "at_the_interface": [{"form": "in place of Si, 1.0 Å from the plane", "such_places_per_nm2": 1.41, "r²SCAN": {"site_without_the_guest": {"neighbours": "4 Si at a mean 2.63 Å, 4 Mo at a mean 2.68 Å and 3 Ta at a mean 2.85 Å", "Voronoi_volume_A3": 14.4}, "guest_to_neighbours_A": {"Si": [2.56, 2.57, 2.7, 2.89], "Ta": [2.65, 2.67, 3.03], "Mo": [2.68, 2.7, 2.71, 2.95]}, "guest_Voronoi_volume_A3": 14.8, "largest_move_of_the_host_A": 0.08, "guest_Bader_charge_e": 0.01, "guest_Hirshfeld_moment_muB": 0.0, "segregation_energy_eV": -2.79}, "PBEsol": {"guest_Hirshfeld_moment_muB": 0.0}, "RPBE": {"guest_Hirshfeld_moment_muB": 0.0}}, {"form": "in place of Si, 1.1 Å from the plane (the roomiest site)", "such_places_per_nm2": 1.41, "r²SCAN": {"site_without_the_guest": {"neighbours": "4 Si at a mean 2.64 Å, 4 Mo at a mean 2.65 Å and 2 Ta at a mean 2.76 Å", "Voronoi_volume_A3": 14.5}, "guest_to_neighbours_A": {"Si": [2.56, 2.66, 2.69, 2.79], "Ta": [2.58, 2.76, 3.2], "Mo": [2.64, 2.66, 2.69, 2.97]}, "guest_Voronoi_volume_A3": 14.8, "largest_move_of_the_host_A": 0.09, "guest_Bader_charge_e": 0.05, "guest_Hirshfeld_moment_muB": 0.0, "segregation_energy_eV": -2.72}}, {"form": "in place of Si, 1.1 Å from the plane", "such_places_per_nm2": 1.41, "r²SCAN": {"site_without_the_guest": {"neighbours": "4 Si at a mean 2.62 Å, 4 Mo at a mean 2.64 Å and 2 Ta at a mean 2.75 Å", "Voronoi_volume_A3": 14.3}, "guest_to_neighbours_A": {"Si": [2.52, 2.61, 2.68, 2.87], "Ta": [2.56, 2.76, 3.15], "Mo": [2.68, 2.69, 2.69, 2.91]}, "guest_Voronoi_volume_A3": 14.8, "largest_move_of_the_host_A": 0.12, "guest_Bader_charge_e": 0.0, "guest_Hirshfeld_moment_muB": 0.0, "segregation_energy_eV": -2.64}}, {"form": "in place of Si, 1.1 Å from the plane", "such_places_per_nm2": 1.41, "r²SCAN": {"site_without_the_guest": {"neighbours": "4 Mo at a mean 2.62 Å, 4 Si at a mean 2.65 Å and 3 Ta at a mean 2.93 Å", "Voronoi_volume_A3": 14.3}, "guest_off_that_site_A": 0.45, "guest_to_neighbours_A": {"Si": [2.54, 2.6, 2.74, 2.85], "Ta": [2.62, 2.75, 3.15], "Mo": [2.62, 2.67, 2.77, 2.92]}, "guest_Voronoi_volume_A3": 14.9, "largest_move_of_the_host_A": 0.38, "guest_Bader_charge_e": 0.04, "guest_Hirshfeld_moment_muB": 0.0, "segregation_energy_eV": -2.57}}, {"form": "in place of Si, 1.1 Å from the plane", "such_places_per_nm2": 1.41, "r²SCAN": {"site_without_the_guest": {"neighbours": "4 Mo at a mean 2.60 Å, 5 Si at a mean 2.79 Å and 3 Ta at a mean 2.91 Å", "Voronoi_volume_A3": 14.4}, "guest_off_that_site_A": 0.4, "guest_to_neighbours_A": {"Si": [2.56, 2.63, 2.76, 2.76], "Mo": [2.56, 2.67, 2.72, 3.02], "Ta": [2.61, 2.76, 3.19]}, "guest_Voronoi_volume_A3": 14.9, "largest_move_of_the_host_A": 0.28, "guest_Bader_charge_e": 0.08, "guest_Hirshfeld_moment_muB": 0.0, "segregation_energy_eV": -2.53}}, {"form": "in place of Si, 1.1 Å from the plane", "such_places_per_nm2": 1.41, "r²SCAN": {"site_without_the_guest": {"neighbours": "4 Si at a mean 2.66 Å, 4 Mo at a mean 2.61 Å and 3 Ta at a mean 2.86 Å", "Voronoi_volume_A3": 14.0}, "guest_off_that_site_A": 0.49, "guest_to_neighbours_A": {"Si": [2.57, 2.61, 2.71, 2.86], "Mo": [2.63, 2.68, 2.75, 2.89], "Ta": [2.64, 2.67, 3.25]}, "guest_Voronoi_volume_A3": 14.8, "largest_move_of_the_host_A": 0.49, "guest_Bader_charge_e": 0.0, "guest_Hirshfeld_moment_muB": 0.0, "segregation_energy_eV": -2.19}}, {"form": "in place of Si, 3.5 Å from the plane (the tightest site)", "such_places_per_nm2": 1.41, "r²SCAN": {"site_without_the_guest": {"neighbours": "5 Si at a mean 2.57 Å and 5 Mo at a mean 2.60 Å", "Voronoi_volume_A3": 13.0}, "guest_to_neighbours_A": {"Si": [2.52, 2.59, 2.62, 2.63, 2.71, 2.91, 3.05], "Mo": [2.52, 2.58, 2.64, 2.74, 2.81]}, "guest_Voronoi_volume_A3": 13.5, "largest_move_of_the_host_A": 0.14, "guest_Bader_charge_e": 0.37, "guest_Hirshfeld_moment_muB": 0.0, "segregation_energy_eV": -0.1}}], "lowest_form": {"segregation_energy_eV": {"r²SCAN": -2.79, "PBEsol": -2.81, "RPBE": -2.68}, "agreement": "The methods agree on the sign. In r²SCAN, PBEsol and RPBE the interface binds the guest. They span 0.13 eV, or 5% of the largest."}, "cohesion": {"method": "The cell is parted between its two materials by 13 Å of vacuum, with a dipole correction, and relaxed. The change in the work of separation is the guest's energy on the faces less that in its lowest form at the interface (Rice and Wang's measure), so a positive one strengthens it and a negative one embrittles it. This is ideal brittle parting, with no plasticity, and it matters only as far as the guest gathers there. r²SCAN relaxed 3 of the potential's forms on the faces. The two materials stay joined at the cell's second interface.", "lab_check": "This sort missed its lab check, of the sign of a guest's effect on adhesion. With the guest in the lowest form that counted on either face, r²SCAN (in some cases r²SCAN+rVV10) had the right sign in 12 of 13 cases where it lowers a measured adhesion, and in 6 of 11 where it raises one (3 of 11 before we found values on oxides' faces unsound, and stopped counting them). With the guest kept on the wire's face those were 9 of 13 and 9 of 11. Most of the measurements are loose, and a bare face can be far more reactive than a real one.", "doubts": ["Some of these results are doubtful; see the notes after them."], "with_the_guest_on_the_face_of_the_wire": {"form": "in place of Si, in the outermost plane of the face of MoSi2", "r²SCAN": {"site_without_the_guest": {"neighbours": "4 Si at a mean 2.61 Å and 4 Mo at a mean 2.61 Å"}, "guest_to_neighbours_A": {"Si": [2.58, 2.65, 2.65, 2.7], "Mo": [2.61, 2.61, 2.63, 2.68]}, "largest_move_of_the_host_A": 0.15, "guest_Bader_charge_e": 0.38, "guest_Hirshfeld_moment_muB": 0.0, "change_in_work_function_eV": 0.31, "segregation_energy_eV": -2.98}, "PBEsol": {"guest_Hirshfeld_moment_muB": 0.0}, "RPBE": {"guest_Hirshfeld_moment_muB": 0.0}, "change_in_work_of_separation_eV_per_guest": {"r²SCAN": -0.2, "PBEsol": -0.11, "RPBE": -0.17}, "at_this_coverage": {"r²SCAN": {"J_m2": -0.05, "percent_of_the_clean_work": -1.0}}, "agreement": "The methods agree on the sign. In r²SCAN, PBEsol and RPBE it lowers the work of separation of the interface. They span 0.09 eV, or 45% of the largest."}, "with_the_guest_on_the_face_of_the_other_material": {"form": "1.9 Å beyond the outermost plane of the face of TaN, with one Si site left empty on the other face", "r²SCAN": {"site_without_the_guest": {"neighbours": "4 Si at a mean 2.61 Å and 4 Mo at a mean 2.61 Å"}, "guest_to_neighbours_A": {"Ta": [2.56, 2.57, 2.57]}, "largest_move_of_the_host_A": 0.07, "guest_Bader_charge_e": -0.57, "guest_Hirshfeld_moment_muB": 0.01, "change_in_work_function_eV": -0.8, "segregation_energy_eV": -1.82}, "PBEsol": {"guest_Hirshfeld_moment_muB": 0.0}, "RPBE": {"guest_Hirshfeld_moment_muB": 0.0}, "change_in_work_of_separation_eV_per_guest": {"r²SCAN": 0.97, "PBEsol": 1.57, "RPBE": 0.89}, "at_this_coverage": {"r²SCAN": {"J_m2": 0.22, "percent_of_the_clean_work": 4.8}}, "agreement": "The methods agree on the sign. In r²SCAN, PBEsol and RPBE it raises the work of this parting, which isn't the easiest. They span 0.68 eV, or 43% of the largest."}, "notes_on_the_results": {"doubts": ["In r²SCAN, on the faces, the cell without the guest is magnetic, which may be an artefact.", "The clean MoSi2 parts more easily within itself, so this isn't where the joint would break, and its own atoms may also gain by staying on the other face."]}}, "structure": {"about": "The lowest form at the interface, relaxed in r²SCAN, in Å, from the guest outwards. The interface is normal to z.", "cell": [[9.035, 0.0, 0.0], [4.496, 7.837, 0.0], [-0.118, 0.205, 24.664]], "atoms": "Mo 0.00 0.00 0.00; Si 2.28 1.14 -0.22; Si -2.28 1.16 -0.24; Ta 1.58 -0.31 2.11; Ta -1.57 -0.29 2.14; Mo -2.24 -1.42 -0.39; Si 0.03 -2.62 -0.62; Mo 0.02 2.67 -0.38; Mo 2.27 -1.42 -0.41; Si -1.11 -0.72 -2.57; Mo 1.15 0.59 -2.65; Ta 0.00 2.15 2.14; Si -1.11 1.88 -2.56; Ta -0.01 -2.90 1.91; Si 1.16 -2.01 -2.68; N -0.01 0.50 3.57; Si 1.13 3.20 -2.59; Ta 2.98 2.33 2.05; N -1.50 -2.07 3.46; N 1.51 -2.07 3.46; Mo -3.37 0.59 -2.65; Ta -3.01 2.34 2.05; Si 3.38 -0.75 -2.69; Mo -1.12 -3.36 -2.64; Si 2.36 3.83 -0.27; Si -4.54 -0.10 -0.62; N 3.03 0.58 3.51; N -3.03 0.57 3.51; Si 3.39 1.89 -2.62; Si -3.36 -2.03 -2.62; Ta -3.09 -2.96 2.00; Si 0.02 -0.05 -4.86; Ta -4.49 -0.29 1.93; N 1.49 3.16 3.51; N -1.51 3.15 3.51; Ta 1.51 -0.33 4.92; Mo 4.52 2.49 -0.37; Ta -1.51 -0.34 4.94; Si -4.53 -2.60 -0.26; Ta -0.01 2.28 4.94; Si 2.25 1.24 -4.87; Mo 0.00 2.55 -4.89; Si -2.25 1.24 -4.89; Mo -2.24 -1.37 -4.88; Mo 2.27 -1.37 -4.91; Si 0.00 -2.68 -4.90; Ta 0.01 -2.94 4.86; N -4.50 -2.06 3.47; Ta 3.01 2.29 4.91; Ta -3.02 2.29 4.91; N -0.01 0.53 6.36; Ta -3.00 -2.94 4.89; N 4.51 3.15 3.46; Si -2.24 3.86 -4.88; Si 2.26 3.86 -4.90; Si -4.49 -0.05 -4.90; Ta -4.52 -0.32 4.89; N 1.50 -2.08 6.31; N -1.50 -2.08 6.34; Ta -5.93 -2.97 2.02; Si 5.65 3.18 -2.61; N 3.02 0.54 6.34; N -3.02 0.53 6.35; Mo -5.63 -3.33 -2.62; Mo 4.52 2.55 -4.89; Si -4.52 -2.69 -4.88; N -1.52 3.15 6.34; N 1.51 3.15 6.35; Mo 1.14 0.59 -7.14; Si -1.14 -0.72 -7.13; Si -1.11 1.92 -7.15; Si 1.16 -2.01 -7.16; Si 6.72 3.85 -0.28; Ta 1.50 -0.33 7.75; Si 1.11 3.20 -7.15; Mo -3.38 0.60 -7.15; Ta -1.51 -0.34 7.80; Si 3.39 -0.72 -7.16; Mo -1.11 -3.32 -7.15; N -4.51 -2.07 6.32; Ta -0.01 2.27 7.78; Si 3.41 1.92 -7.13; Si -3.37 -2.01 -7.13; Ta 0.00 -2.95 7.74; Ta -6.02 -2.94 4.88; N 4.51 3.15 6.33; Ta -3.01 2.27 7.77; Ta 3.01 2.27 7.78; Ta -3.00 -2.95 7.77; Ta -4.51 -0.34 7.76; N 0.01 0.54 9.21; Si 0.03 -0.04 -9.34; N 1.46 -2.06 9.10; N -1.50 -2.10 9.21; Si 5.64 3.21 -7.14; N 3.04 0.53 9.18; Si 2.23 1.24 -9.35; Mo -5.63 -3.32 -7.16; N -3.02 0.53 9.22; Mo 0.00 2.55 -9.41; Mo -2.26 -1.36 -9.39; Si -2.27 1.26 -9.41; Si 0.02 -2.66 -9.42; Mo 2.28 -1.37 -9.44; N -1.51 3.15 9.17; N 1.51 3.14 9.19; Ta -6.02 -2.95 7.73; N -4.51 -2.10 9.17; Si 4.52 -0.05 -9.41; Si -2.24 -3.96 -9.41; Si 2.30 -3.97 -9.46; Ta 1.53 -0.32 10.58; N 4.52 3.13 9.18; Mo 4.53 2.58 -9.40; Si -4.50 -2.67 -9.43; Ta -1.49 -0.37 10.73; Ta 0.03 2.34 10.63; Ta 0.00 -2.99 10.57; Ta -2.96 2.26 10.63; Ta 3.06 2.27 10.72; Ta -3.05 -3.03 10.66; Si -1.08 -0.71 -11.42; Ta -4.50 -0.40 10.63; Mo 1.09 0.60 -11.63; Si -1.16 1.85 -11.74; Si 3.35 1.89 -11.42; Si 1.20 -2.02 -11.87; Mo -3.43 0.63 -11.64; Mo -1.13 -3.27 -11.65; Si 1.19 3.15 -11.75; Si 3.30 -0.67 -11.77; Si -3.34 -1.90 -11.74; Ta -6.12 -2.88 10.52; Mo -5.51 -3.38 -11.65; Si 5.59 3.28 -11.76"}, "run_times": ["relaxations with the learned potential PET-MAD, which propose the guest's sites, 3 runs (81 to 135 atoms): 51 to 320 s each on 16 vCPUs (AMD EPYC).", "r²SCAN relaxation, 14 runs (81 to 135 atoms): 67 to 744 s each on 8 vCPUs (AMD EPYC, Intel Xeon).", "r²SCAN single point, with a search for lower electronic states, in the DFT code, 3 runs (81 atoms): 231 to 659 s each on 8 vCPUs (AMD EPYC).", "r²SCAN single point, with a search for lower electronic states, in the DFT code, 2 runs (81 to 135 atoms): 121 to 815 s each on 16 vCPUs (AMD EPYC).", "PBEsol stresses of the perfect crystal, for its lattice, in the DFT code (3 atoms): 20 s on 16 vCPUs (AMD EPYC).", "PBEsol single point, with a search for lower electronic states, in the DFT code (81 atoms): 225 s on 16 vCPUs (Intel Xeon).", "PBEsol single point, with a search for lower electronic states, in the DFT code, 3 runs (81 atoms): 78 to 196 s each on 8 vCPUs (AMD EPYC).", "RPBE stresses of the perfect crystal, for its lattice, in the DFT code (3 atoms): 19 s on 16 vCPUs (AMD EPYC).", "RPBE single point, with a search for lower electronic states, in the DFT code (81 atoms): 164 s on 16 vCPUs (Intel Xeon).", "RPBE single point, with a search for lower electronic states, in the DFT code, 3 runs (81 atoms): 99 to 208 s each on 8 vCPUs (AMD EPYC).", "r²SCAN single point, with a search for lower electronic states, in the DFT code, 9 runs (135 atoms): 41 to 166 s each on one H200.", "PBEsol single point, with a search for lower electronic states, in the DFT code, 4 runs (135 atoms): 23 to 97 s each on one H200.", "RPBE single point, with a search for lower electronic states, in the DFT code, 4 runs (135 atoms): 31 to 83 s each on one H200.", "r²SCAN relaxation, in which at least one calculation stopped for want of memory, 5 runs: 652 to 973 s each on 8 vCPUs (AMD EPYC).", "r²SCAN relaxation, 4 runs (135 atoms): 16 to 19 s each on one H200.", "r²SCAN relaxation, 2 runs (135 to 432 atoms): 18 to 32 s each on one H100.", "r²SCAN single point, with a search for lower electronic states, in the DFT code, 4 runs (81 to 432 atoms): 16 to 134 s each on one H100.", "PBEsol single point, with a search for lower electronic states, in the DFT code, 3 runs (135 to 432 atoms): 35 to 46 s each on one H100.", "RPBE single point, with a search for lower electronic states, in the DFT code, 3 runs (135 to 432 atoms): 29 to 51 s each on one H100.", "rev-vdW-DF2 stresses of the perfect crystal, for its lattice, in the DFT code (3 atoms): 36 s on 16 vCPUs (Intel Xeon).", "rev-vdW-DF2 single point, with a search for lower electronic states, in the DFT code, 2 runs (81 atoms): 112 to 136 s each on 8 vCPUs (AMD EPYC).", "rev-vdW-DF2 single point, with a search for lower electronic states, in the DFT code, 2 runs (432 atoms): 34 to 38 s each on one H100."]}